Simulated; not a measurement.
{"layers_of": "NH3", "formula": "H3N", "series": "Only the coverage changes.", "face": "NbSi₂(10-12)", "about": "Part of a network of reactions for the thermal atomic layer deposition of NbSi2 on itself. The slab was cut from the crystal at rev-vdW-DF2's lattice (a = 4.810, c = 6.607 Å), and is 7.6 Å thick, with its lowest 52% of atoms held and Si outermost. In rev-vdW-DF2 it had the lowest surface energy, by only 1 to 3%, of 24 endings of 6 low-index faces that aren't polar, each in its smallest cell, at chemical potentials midway between those of the film's equilibria with its two neighbouring solids. In rev-vdW-DF2's tests of this slab with Cl, CO and an adatom, a finer k-mesh than the energies' moved an energy of adsorption by up to 0.006 eV (0.5%), a wider cell (where the site was the same) by 0.01 eV (1.0%), and more held layers by 0.03 eV (2.5%), where the percentages are of those energies' mean size.", "method": "Plane-wave PAW DFT in our DFT code. rev-vdW-DF2 made the structures and vibrations, from starts that learned potentials proposed, and r²SCAN+rVV10, optB88-vdW and RPBE are single points on those structures. optB88-vdW is close kin to rev-vdW-DF2, so their agreement shows little. RPBE has no dispersion, so it binds large fragments too weakly, to the slab and to each other. A star marks what is adsorbed. Energies are electronic, with no zero-point energy unless they say so. PET-MAD ran with D3 dispersion. The slab is Nb27Si60, with its lowest 45 atoms held, in a cell of 1.53 nm² by 22.5 Å, with a dipole correction. Its k-mesh is 2×2 shifted for structures and 3×3 shifted for energies, which are extrapolated from a Gaussian smearing of 0.2 eV. Each energy had a search for lower electronic states. rev-vdW-DF2's also tested for a magnet, and the other methods have spin only where it found one. Each layer is the lowest that was found with every copy whole and touching the slab, and with no atom of the slab over about 1.8 Å from its site. It has to repeat with the cell, so an order that doesn't fit is missed. Copies may not come within bonding distance, of about 1.25 single bonds, except by metal, Si or B atoms, or as bare P. Nothing here tests a layer against breaking up, or against a compound of the film.", "known_errors": ["Against 9 binding energies of H, O and small molecules on Ru, Rh and Ir, derived from measurements, the mean absolute error was 0.33 eV (29% of the mean size) in rev-vdW-DF2, 0.49 (43%) in r²SCAN+rVV10, 0.33 (29%) in optB88-vdW and 0.29 (25%) in RPBE. In rev-vdW-DF2, all of them were too strong. RPBE's error is mostly that of NH₃ and two alkanes, which it binds too weakly or not at all. In rev-vdW-DF2, 7 differences between them of over 0.2 eV (0.61 on average) were 25% off, and 100% had the right sign. So rev-vdW-DF2 missed our pass mark (0.2 eV and 25%, with differences under 50% off and 85% right in sign). Trends between faces are barely tested. No measured case had a halogen, a precursor or a large ligand, or was on Mo or a compound.", "Against the 7 densest layers seen in vacuum on Ru and Rh, the mean absolute error was 0.10 of a layer (17% of the mean size) in rev-vdW-DF2, 0.14 (23%) in r²SCAN+rVV10, 0.10 (17%) in optB88-vdW and 0.08 (14%) in RPBE. Ours end where one more molecule binds by under 30 kT, partly at assumed temperatures, and Cl's and Br's were 56% and 31% too dense in rev-vdW-DF2, though slow sticking may limit the measured ones. Against 2 measured falls of binding with coverage on Ru, the mean absolute error was 0.18 eV (41% of the mean size) in rev-vdW-DF2, 0.15 (34%) in r²SCAN+rVV10, 0.18 (40%) in optB88-vdW and 0.07 (16%) in RPBE. So rev-vdW-DF2 met our pass mark (20% in the layers, and 0.2 eV and 50% in the falls). No measured case was of a large ligand, or on Mo or a compound.", "For 42 random fragments and faces, a search twice as long from another seed differed by 0.010 eV a copy on average over 216 counts (4% of their mean change with coverage), and 0.24 at worst, where no atom of the slab had moved by over 0.8 Å. Where one had, it was 0.037 eV a copy on average over 69 counts (11% of their mean change with coverage), and 0.23 at worst.", "In 54 random cases with no spin in the narrower cells, VASP's r²SCAN+rVV10 gave the changes in a copy's mean energy with coverage within 0.011 eV of this program's on average (2.4% of their mean size), and 0.05 eV at worst."], "search": "At each count the learned potential PET-MAD began 64 to 96 relaxations, of ordered and random arrangements and of changes to the lowest. Another learned potential also ranked the lowest, with short anneals. DFT relaxed up to 4 of each count, and a lower one may exist.", "reaction": "NH3(g) → NH3*", "how_to_read": "A further copy's energy is the mean for those added since the row before. Structures have z from the clean slab's highest atom, and leave out H. Distances between copies leave out H. Only the last listed copy vibrates, with everything else still, and it needn't be a typical one.", "clean_face_in_rev-vdW-DF2": {"sides_Å": [[14.34, 0.0], [-4.66, 10.7]], "repeats_of_its_smallest_cell": 3, "work_function_eV": 4.98, "highest_atoms_Å": "Si 5.95 6.00 -2.35; Si 2.73 2.43 -2.35; Si 9.18 9.56 -2.35; Si 8.94 4.89 -1.90; Si 5.71 1.33 -1.90; Si -2.18 8.46 -1.90; Si 10.46 1.90 -1.39; Si 2.58 9.04 -1.39; Si -0.65 5.47 -1.39; Nb 6.76 8.52 -1.57; Nb 3.54 4.95 -1.57; Nb 0.31 1.38 -1.57; Nb 6.58 3.77 -1.20; Nb 3.36 0.20 -1.20; Nb 9.81 7.34 -1.20; Nb 7.97 0.89 -0.74; Nb 0.08 8.02 -0.74; Nb 11.19 4.45 -0.74; Si 12.27 0.23 -0.66; Si 4.38 7.36 -0.66; Si 1.15 3.80 -0.66; Si 7.43 6.20 -0.40; Si 4.20 2.64 -0.40; Si -3.68 9.77 -0.40; Si 4.93 9.74 -0.03; Si 1.70 6.17 -0.03; Si 12.81 2.60 -0.03; Si 8.92 3.30 0.00; Si 1.03 10.43 0.00; Si -2.19 6.86 0.00"}, "layers": [{"copies": 1, "per_nm²": 0.7, "each_further_copy_eV": {"rev-vdW-DF2": -0.9, "r²SCAN+rVV10": -0.98, "optB88-vdW": -0.89, "RPBE": -0.46, "range": "0.52 eV, 64% of their mean size (0.09 eV without RPBE)", "signs": "agree"}, "in_rev-vdW-DF2": {"copies_by_their_bonds": {"N to 1 Nb": 1}, "bonds_to_the_slab_Å": {"N–Nb": "2.40"}, "mean_bader_charge_e": 0.05, "work_function_eV": 4.39, "largest_move_of_a_slab_atom_Å": 0.12, "the_last_copy's_wavenumbers_cm-1": "107 147 205 291 569 582 1177 1585 1586 3312 3423 3437", "structure_Å": "N 11.13 4.70 1.77"}}, {"copies": 4, "per_nm²": 2.6, "mean_of_all_copies_eV": {"rev-vdW-DF2": -0.72, "r²SCAN+rVV10": -0.81, "optB88-vdW": -0.72, "RPBE": -0.26}, "in_rev-vdW-DF2": {"copies_by_their_bonds": {"N to 1 Nb": 4}, "bonds_to_the_slab_Å": {"N–Nb": "2.40 to 2.44"}, "to_the_nearest_other_copy_Å": "4.17 to 4.83", "mean_bader_charge_e": 0.0, "work_function_eV": 3.25, "largest_move_of_a_slab_atom_Å": 0.99, "the_last_copy's_wavenumbers_cm-1": "99 156 180 278 550 561 1127 1565 1569 3289 3412 3427", "structure_Å": "N 12.14 4.20 1.52; N 9.32 7.26 1.34; N 7.94 1.14 1.77; N 0.03 8.27 1.76"}}, {"copies": 6, "per_nm²": 3.9, "mean_of_all_copies_eV": {"rev-vdW-DF2": -0.6, "r²SCAN+rVV10": -0.73, "optB88-vdW": -0.6, "RPBE": -0.12}, "in_rev-vdW-DF2": {"copies_by_their_bonds": {"N to 1 Nb": 6}, "bonds_to_the_slab_Å": {"N–Nb": "2.41 to 2.46"}, "to_the_nearest_other_copy_Å": "4.21 to 4.23", "mean_bader_charge_e": -0.02, "work_function_eV": 2.76, "largest_move_of_a_slab_atom_Å": 0.96, "the_last_copy's_wavenumbers_cm-1": "118 197 211 260 556 566 1101 1553 1556 3256 3385 3401", "structure_Å": "N 12.20 4.24 1.49; N 8.99 0.66 1.48; N 9.36 7.35 1.38; N 6.13 3.78 1.38; N 1.11 7.80 1.48; N 2.91 0.21 1.38"}}, {"copies": 7, "per_nm²": 4.6, "mean_of_all_copies_eV": {"rev-vdW-DF2": -0.52, "r²SCAN+rVV10": -0.58, "optB88-vdW": -0.51, "RPBE": -0.05}, "in_rev-vdW-DF2": {"copies_by_their_bonds": {"N to 1 Nb": 5, "N to 1 Si": 2}, "bonds_to_the_slab_Å": {"N–Nb": "2.41 to 2.47", "N–Si": "2.09 to 2.22"}, "to_the_nearest_other_copy_Å": "3.11 to 4.89", "mean_bader_charge_e": -0.05, "work_function_eV": 2.49, "largest_move_of_a_slab_atom_Å": 0.86, "the_last_copy_is_bonded": "N to 1 Nb", "structure_Å": "N 6.64 6.00 1.42; N 2.79 0.66 1.31; N 12.00 4.27 1.59; N 7.92 1.13 1.76; N -0.01 8.21 1.77; N 2.59 5.58 1.99; N 9.43 7.39 1.36"}}], "denser_layers": "With 8 copies PET-MAD's relaxations left no such layer: a copy rose out of contact with the slab (64 starts). DFT didn't try that count. So the last row is where the search ended, and a real layer may saturate before or after it.", "lower_structures": ["In rev-vdW-DF2, with 7 in the cell, a start in which a copy rose out of contact with the slab ended 0.35 eV a cell lower, so that layer is at best metastable."], "doubts": ["Some of these results are doubtful; see the notes after them."], "notes_on_the_results": {"doubts": ["With 4, 6, 7 in the cell, atoms of the slab move by up to 1.0 Å, which the listed structures don't show. So those energies include a lifting of atoms or a rebuilding of the face, which wasn't searched for itself. They can lie several eV a cell above the lowest, so no further copy's energy is listed between such a row and the next."]}, "run_times": ["a search for a fragment's layers with the learned potential PET-MAD (123 atoms): 1,793 s on 16 vCPUs (AMD EPYC).", "anneals by molecular dynamics, and relaxations with a learned potential, and not DFT, 4 runs (91 to 115 atoms): 103 to 136 s each on one shared H100.", "relaxations with a learned potential, and not DFT, 4 runs (91 to 115 atoms): 1 to 2 s each on one shared H100.", "rev-vdW-DF2 relaxation of a slab in our DFT code, 17 runs (87 to 115 atoms): 33 to 232 s each on 16 vCPUs (AMD EPYC, Intel Xeon).", "rev-vdW-DF2 single point on a slab in our DFT code, with a search for lower electronic states, 6 runs (87 to 115 atoms): 16 to 377 s each on 16 vCPUs (AMD EPYC, Intel Xeon).", "r²SCAN+rVV10 single point on a slab in our DFT code, with a search for lower electronic states, 5 runs (87 to 115 atoms): 126 to 167 s each on 16 vCPUs (AMD EPYC).", "optB88-vdW single point on a slab in our DFT code, with a search for lower electronic states, 5 runs (87 to 115 atoms): 36 to 69 s each on 16 vCPUs (AMD EPYC).", "RPBE single point on a slab in our DFT code, with a search for lower electronic states, 5 runs (87 to 115 atoms): 31 to 56 s each on 16 vCPUs (AMD EPYC).", "rev-vdW-DF2 force constants of an adsorbate by finite differences in our DFT code, 4 runs (91 to 115 atoms): 421 to 827 s each on 16 vCPUs (AMD EPYC, Intel Xeon)."]}